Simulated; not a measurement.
{"formula": "TiV5Au2", "space_group": "P-4m2", "property": "magnetic ground state among collinear orders", "method": {"name": "r²SCAN", "program": "dft", "known_error": "On metals of V to Ni other than oxides and halides in our tests, it told rightly whether a magnet has a net moment or is an antiferromagnet in 82 of 96, made strong magnets' net moments 14% too large on average, and gave moments to 13 of 22 that have no magnetic order. Its competing phases and elements may have used any of our builds. Put on one zero, their energies agreed within 0.13 meV per atom in nine of ten, but about one magnetic run in fifty ended in another state."}, "notes": ["The moments are spins alone, and a site's is that within a sphere whose radius is about 0.4 of its atom's shortest bond.", "A label such as V2 counts that element's sites, in the structure's order.", "The values with spin–orbit coupling rest on a further run, with no atom moved and the spins started along c. All the others leave it out.", "Plain r²SCAN's moments in the antiferromagnetic metals that we tested were about right where the measured ones are large, but 1 to 2 μB too high where those are about 2 μB or less. Plain r²SCAN also gives moments, small or large, to many metals that have no magnetic order."], "caution": "Some of these results are doubtful; see the notes after them.", "values": {"magnetic_order": "antiferromagnetic", "kind_of_order_is_decided_in_this_method": true, "net_moment_μB_per_formula_unit": 0.0, "site_moments_μB": {"V2": [1.33, -1.33]}, "with_spin_orbit": {"sizes_of_spin_moments_μB": {"V": {"from": 0.01, "to": 1.32}}}, "without_it_on_the_same_k_points": {"sizes_of_spin_moments_μB": {"V": {"from": 0.0, "to": 1.33}}}, "list_of_orders": [{"order": "the ground state's order (spins opposed in all of the V2–V2 pairs at 2.43 Å, all at 2.45 Å and half at 3.09 Å)", "energy_meV_per_magnetic_atom": -71}, {"order": "spins opposed in half of the V2–V2 pairs at 2.43 Å, half at 2.45 Å, 3/4 of the V1–V2 pairs at 2.97 Å and half of the V2–V2 pairs at 3.09 Å", "energy_meV_per_magnetic_atom": -41}, {"order": "spins opposed in none of the V2–V2 pairs at 2.43 Å, none at 2.45 Å, all of the V1–V2 pairs at 2.97 Å and none of the V2–V2 pairs at 3.09 Å (0.6 to 1.0 μB on V)", "energy_meV_per_magnetic_atom": -16.3}, {"order": "parallel spins (0.5 μB on V)", "energy_meV_per_magnetic_atom": 0}]}, "structure": {"cell": {"a": 4.909, "c": 4.938}, "sites": [["Ti", "1a", 0, 0, 0], ["V", "1d", 0, 0, 0.5], ["V", "4k", 0.2478, 0.5, 0.2573], ["Au", "2g", 0, 0.5, 0.7529]], "relaxed_in": "r²SCAN", "starting_structure": "a calculated one from the Open Quantum Materials Database"}, "ground_state": {"method": "r²SCAN", "program": "dft", "energy_above_hull_meV_per_atom": 15}, "notes_on_the_results": {"notes": ["By their coarse meshes of k-points, the list's energies can be several meV off.", "Spins are opposed in all of the V2–V2 pairs at 2.43 Å and in all at 2.48 Å. The spins form alternating (110) layers, 1.8 Å apart.", "This is the lowest state found from 16 collinear starts. The list's distances and energies, per magnetic atom, are from rougher runs with fewer k-points, on the structure relaxed from parallel spins. With the two compared states relaxed and with the full k-points, this state lies 78 meV per magnetic atom below parallel spins. The list leaves out further states, from −12.6 up. The atoms that count as magnetic here are 4/5 of the V.", "In its magnetic order, a distortion strains the crystal by up to 0.3%, which is averaged out in the structure that is given."]}}